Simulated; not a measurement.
{"formula": "Y2ScRhAl3Ge2", "space_group": "Amm2", "property": "Bader charges", "method": {"name": "r²SCAN, with Bader's analysis of the density", "program": "our DFT code", "known_error": "In our tests on over 100 crystals, our DFT code's and VASP's mean charges of an element differed by 0.01 e in the median, and by about 0.3 e at most, in perchlorates, where our DFT code's match a calculation with all the electrons."}, "notes": ["Sites are numbered by element in the order of the structure's list, and are given only where an element's atoms differ by 0.05 e or more.", "A Bader charge is not an oxidation state: in a salt it's usually smaller, and in an alloy it also counts how the atoms share the space.", "Our own script averages the atoms' charges, and gives any maximum of the density on a bond between two like atoms of a non-metal or metalloid to those atoms.", "Electrons between the atoms, as in an electride, count as an atom's unless the density has a maximum there."], "structure": {"cell": {"a": 4.185, "b": 11.798, "c": 6.883}, "sites": [["Y", "4d", 0, 0.2072, 0], ["Sc", "2a", 0, 0, 0.3814], ["Rh", "2a", 0, 0, 0.7776], ["Al", "2b", 0.5, 0, 0.0213], ["Al", "4e", 0.5, 0.1147, 0.6717], ["Ge", "4e", 0.5, 0.161, 0.2918]], "relaxed_in": "r²SCAN", "starting_structure": "a calculated one from the Open Quantum Materials Database"}, "values": {"mean_charges_e": {"Y": 1.59, "Sc": 1.53, "Rh": -3.6, "Al": 1.18, "Ge": -2.32}, "charges_of_unlike_sites_e": {"Al1": 1.08, "Al2": 1.23}, "mean_basin_volumes_Å3": {"Y": 15.4, "Sc": 11.9, "Rh": 33.0, "Al": 11.3, "Ge": 30.1}}, "ground_state": {"method": "r²SCAN", "program": "our DFT code", "energy_above_hull_meV_per_atom": 6, "magnetic_order": "none"}, "run_times": {"this_property": ["Our DFT code, r²SCAN single point with Bader charges (9 atoms, 480 k-points): 40 s on 4 vCPUs (AMD EPYC)."]}}